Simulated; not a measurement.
{"formula": "Rb4ZnSb2", "space_group": "R-3m", "property": "lattice thermal conductivity", "of": {"temperature_K": 300}, "method": {"name": "the phonons' Boltzmann equation with three-phonon, four-phonon and isotope scattering, and wave-like tunnelling between branches, on forces from r²SCAN+rVV10", "program": "The DFT code, phono3py 4.13 and FourPhonon 1.3, with our own scripts for the force constants", "known_error": "In our test of r²SCAN near 300 K on 7 crystals with such strongly damped phonons, it was typically a factor of 1.4 from the measured value, and mostly too low."}, "notes": ["The crystal is taken as perfectly ordered, and any mixing of its elements on one kind of site, as in a solid solution, would usually lower the conductivity, and greatly if their masses differ widely.", "The conductivity is a mean over directions, for the perfect lattice as it is at 0 K, whether or not that survives to this temperature.", "The force constants were fitted to the forces in 114 randomly displaced supercells, with Born charges found by perturbation theory with r²SCAN.", "The strongest bonds set the cubic forces' share, which says little of a loosely held atom.", "The carriers' medians are weighted by the heat that each mode carries, and that of the free path needn't be the product of the other two. These medians follow whichever modes still carry the heat, so more scattering can raise them.", "Branches are counted from the lowest at each wavevector.", "The phonons' mesh has 1,521 wavevectors, and a listed mode's share of the heat is that of all its equivalent wavevectors together. The modes nearest Γ also stand for the longer waves that the mesh misses, so their shares, and those of the lowest frequencies, depend on the mesh.", "Tunnelling between branches is in the conductivity, and is left out of the shares of the heat and of the medians.", "An element's sites are numbered in the order in which the structure lists them.", "Wavevectors q are in the reciprocal axes of the conventional cell.", "The values leave out spin–orbit coupling.", "The remaining notes are on the crystal's structure and ground state.", "Without spin–orbit coupling, a narrow gap in r²SCAN+rVV10 of a compound of Sb, Te, Hg or Tl can be too wide as well as too narrow."], "caution": "Some of these results are doubtful; see the notes after them.", "values": {"conductivity_W_per_m_K": 0.78, "conductivity_by_axis_W_per_m_K": {"a": 0.84, "b": 0.84, "c": 0.66}, "isotopically_pure_conductivity_W_per_m_K": 0.78, "conductivity_in_100_nm_grains_W_per_m_K": 0.62, "conductivity_by_axis_within_one_100_nm_grain_W_per_m_K": {"a": 0.67, "b": 0.67, "c": 0.52}, "frequency_below_which_heat_is_carried_in_100_nm_grains_cm-1": {"50%": 26, "90%": 58}, "percent_of_heat_by_the_lowest_three_branches_in_100_nm_grains": 57, "lattice_thermal_diffusivity_mm2_per_s": 0.88, "isochoric_heat_capacity_MJ_per_m3_K": 0.88, "heat_carriers": {"median_free_path_nm": 13, "median_speed_km_per_s": 1.3, "median_lifetime_ps": 8.8, "percent_of_heat_capacity_that_carries_half_the_heat": 2.0}, "frequency_below_which_heat_is_carried_cm-1": {"50%": 22, "90%": 53}, "percent_of_heat_by_frequency_cm-1": {"0 to 10": 9, "10 to 20": 35, "20 to 30": 21, "30 to 40": 13, "40 to 50": 10, "50 to 60": 5, "60 to 70": 3, "over 70": 4}, "percent_of_heat_by_branch": {"1": 25, "2": 22, "3": 18, "4": 9, "5": 10, "6": 4, "7 to 21": 12}, "modes_that_carry_the_most_heat": [{"branch": 3, "at": "q = (1/13, 0, 0)", "equivalent_wavevectors": 6, "frequency_cm-1": 12, "speed_km_per_s": 2.5, "lifetime_ps": 55, "percent_of_heat": 5.0}, {"branch": 2, "at": "q = (1/13, 0, 0)", "equivalent_wavevectors": 6, "frequency_cm-1": 7, "speed_km_per_s": 1.4, "lifetime_ps": 120, "percent_of_heat": 3.4}, {"branch": 3, "at": "q = (0, 1/13, 1/3)", "equivalent_wavevectors": 6, "frequency_cm-1": 14, "speed_km_per_s": 2.4, "lifetime_ps": 37, "percent_of_heat": 2.4}, {"branch": 3, "at": "q = (1/13, 0, 1/3)", "equivalent_wavevectors": 6, "frequency_cm-1": 15, "speed_km_per_s": 2.4, "lifetime_ps": 28, "percent_of_heat": 1.8}, {"branch": 3, "at": "q = (0, 0, 1/3)", "equivalent_wavevectors": 2, "frequency_cm-1": 12, "speed_km_per_s": 3.1, "lifetime_ps": 44, "percent_of_heat": 1.6}, {"branch": 2, "at": "q = (1/13, 0, 1/3)", "equivalent_wavevectors": 6, "frequency_cm-1": 10, "speed_km_per_s": 1.7, "lifetime_ps": 44, "percent_of_heat": 1.5}, {"branch": 2, "at": "q = (1/13, 1/13, 1/3)", "equivalent_wavevectors": 12, "frequency_cm-1": 13, "speed_km_per_s": 1.8, "lifetime_ps": 23, "percent_of_heat": 1.4}, {"branch": 2, "at": "q = (0, 1/13, 1/3)", "equivalent_wavevectors": 6, "frequency_cm-1": 11, "speed_km_per_s": 1.7, "lifetime_ps": 44, "percent_of_heat": 1.4}], "heat_capacity_weighted_anharmonic_linewidth_percent_of_frequency": 4.2, "cubic_forces_at_classical_thermal_displacements_percent_of_harmonic": 28, "four_phonon_percent_of_heat_carrying_phonons_scattering": 14, "tunnelling_percent_of_conductivity": 10}, "structure": {"cell": {"a": 6.184, "c": 29.403}, "sites": [["Rb", "6c", 0, 0, 0.2081], ["Rb", "6c", 0, 0, 0.3755], ["Zn", "3a", 0, 0, 0], ["Sb", "6c", 0, 0, 0.0839]], "relaxed_in": "r²SCAN+rVV10", "starting_structure": "a calculated one, made by putting other elements into a structure from the Materials Project or the Crystallography Open Database and relaxing it with the learned potential PET-OMat"}, "ground_state": {"method": "r²SCAN+rVV10", "program": "dft", "energy_above_hull_meV_per_atom": 8, "magnetic_order": "none"}, "notes_on_the_results": {"notes": ["The conductivity would be 17% higher without four-phonon scattering, and 2% lower in the relaxation-time approximation.", "Our own correction for the longest sound waves, which phono3py's mesh samples poorly, gives 8% of the conductivity.", "The grains' walls are taken to scatter every phonon. The conductivity in grains includes 0.08 W/(m K) of tunnelling, which was calculated again with the walls' scattering added to the modes' widths. The values by axis within one grain include tunnelling.", "Tunnelling isn't calculated again for the mean values without four-phonon scattering and with one isotope of each element, but is held at 0.08 W/(m K).", "By the fitted force constants, the lowest optical mode at Γ is 23 cm⁻¹, moving the atoms mostly perpendicular to c, with 57% of its kinetic energy on Sb and 43% on Rb (25% on Rb1 and 19% on Rb2); and the lowest mode of the waves that double the cell, at q = (0, 0, 3/2), is 12 cm⁻¹, moving the atoms mostly perpendicular to c, with 50% of its kinetic energy on Sb and 50% on Rb (34% on Rb1 and 16% on Rb2). Under 40 cm⁻¹ the fit can be off by tens of cm⁻¹, and can hide a weak instability. A mode can be low because its atoms are heavy, so these shares needn't show which atom is held most loosely.", "At 300 K its phonons are strongly damped. Heat then also shifts their frequencies, which is left out, and can change the value by a third or more.", "A separate calculation of its harmonic spectrum, by frozen waves, found no imaginary mode at its own wavevectors.", "The remaining notes are on the crystal's structure and ground state.", "The crystal lies 8 meV per atom above another structure of this formula, one from our own calculations in space group C222_1."]}, "run_times": {"this_property": ["Drawing of randomly displaced supercells: 1 s on 4 vCPUs (AMD EPYC).", "r²SCAN+rVV10 single point, 98 runs: from 5 s (21 atoms, 9 k-points) to 52 s (35 atoms, 12 k-points) on 16 vCPUs, summing to 26 min.", "r²SCAN+rVV10 single point, 20 runs (21 atoms): from 23 s to 36 s (both of those: 2×2×2 k-mesh) on 4 vCPUs (Intel Xeon), summing to 10 min.", "r²SCAN DFPT permittivity and Born charges with their ground state (7 atoms, 108 k-points, further k-points of its own for the field's response): 27 s on 16 vCPUs (Intel Xeon).", "phono3py and FourPhonon, phonon Boltzmann transport with three-phonon scattering and randomly sampled four-phonon processes, after a fit of force constants to given forces (7 atoms, 1,521 three-phonon q-points): 3.8 min on 16 vCPUs (AMD EPYC).", "Together these used 8.8 vCPU-hours."]}}